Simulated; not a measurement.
{"material": "amorphous Zr₄₆Hf₃₁Ta₂₃ oxide", "nominal_atomic_percent": {"Hf": 9.95, "O": 67.9, "Ta": 7.38, "Zr": 14.77}, "how_its_cells_were_made": "The learned potential PET-MAD-S 1.6 cooled 6 melts of about 102 atoms (starting temperature 4000 to 4500 K) at 89 to 98 K/ps, with its pressure corrected to DFT's, to 45% of their starting temperature, and then to 300 K in a few ps. VASP, in r²SCAN+rVV10 without spin, then relaxed each glass's atoms and volume at 0 K. Springs kept the hot anions from pairing. So fast a quench leaves more disorder than a real glass has, and the composition may really crystallise or unmix.", "cell": "Number 6 of 6. One cell's values scatter about the glass's.", "atoms_in_the_cell": {"Hf": 10, "O": 70, "Ta": 8, "Zr": 15}, "structure": {"method": "A learned potential's quench, last relaxed in r²SCAN+rVV10 by our DFT code.", "cubic_cell_side_angstrom": 10.927, "positions_angstrom": {"Hf": [[2.55, 8.88, 0.53], [5.08, 6.78, 1.75], [8.15, 5.02, 1.53], [7.53, 10.09, 0.8], [6.3, 2.56, 2.19], [4.59, 1.07, 0.05], [0.34, 4.28, 3.67], [2.79, 6.65, 3.95], [2.45, 1.48, 2.15], [0.84, 3.01, 10.75]], "O": [[2.52, 6.61, 8.38], [6.24, 0.61, 1.29], [10.23, 7.11, 8.85], [4.64, 5.95, 3.57], [0.35, 10.12, 8.02], [1.98, 8.82, 4.33], [8.43, 2.89, 1.19], [3.97, 1.98, 6.64], [4.38, 2.13, 2.02], [2.7, 10.18, 6.92], [3.32, 10.75, 1.13], [1.17, 10.16, 10.33], [10.66, 4.86, 7.78], [10.01, 8.08, 3.19], [0.83, 2.9, 2.0], [5.78, 10.21, 6.64], [9.16, 10.65, 1.85], [7.56, 3.91, 3.4], [1.64, 2.97, 6.55], [4.53, 10.69, 4.38], [5.97, 2.69, 10.9], [10.34, 4.93, 5.22], [3.62, 1.0, 9.05], [1.16, 6.08, 2.9], [7.08, 9.48, 2.81], [4.44, 8.12, 0.33], [8.2, 0.66, 10.3], [4.8, 8.13, 7.52], [10.41, 7.88, 6.18], [9.05, 6.63, 0.6], [1.28, 1.58, 8.59], [9.99, 2.82, 9.3], [1.67, 3.94, 9.04], [8.08, 9.24, 5.53], [2.63, 2.23, 0.21], [7.32, 1.42, 3.59], [5.27, 6.15, 9.08], [6.08, 4.64, 1.47], [9.19, 9.18, 10.46], [5.78, 8.39, 4.84], [9.72, 2.32, 6.44], [4.32, 3.59, 9.26], [4.12, 5.53, 0.47], [1.44, 7.22, 10.85], [5.1, 3.46, 4.38], [2.33, 4.64, 4.49], [3.36, 7.72, 2.35], [7.46, 4.81, 10.29], [7.47, 1.04, 5.98], [3.28, 7.17, 5.83], [9.91, 2.57, 3.87], [0.84, 0.27, 2.64], [5.73, 10.59, 9.84], [2.54, 1.99, 4.09], [6.85, 8.16, 0.11], [3.29, 9.27, 9.46], [7.95, 6.57, 7.79], [8.94, 10.78, 7.96], [9.89, 5.14, 2.47], [0.87, 8.74, 1.71], [5.69, 6.03, 6.28], [7.17, 8.83, 8.5], [6.94, 2.17, 8.44], [10.43, 10.51, 4.75], [10.7, 1.33, 0.23], [7.53, 3.98, 5.91], [3.61, 4.43, 6.92], [7.96, 6.61, 5.21], [0.3, 4.95, 0.11], [7.09, 6.54, 2.72]], "Ta": [[5.41, 4.64, 10.39], [2.16, 10.58, 8.66], [8.27, 2.55, 5.04], [0.49, 9.48, 3.44], [4.06, 6.21, 7.41], [3.06, 2.71, 8.15], [0.06, 3.01, 7.57], [3.44, 3.17, 5.18]], "Zr": [[0.9, 5.97, 9.32], [9.96, 9.77, 6.48], [3.97, 9.28, 5.69], [6.97, 0.24, 8.02], [9.58, 6.17, 6.62], [10.14, 10.74, 9.77], [6.47, 10.62, 4.61], [5.29, 8.61, 9.53], [6.4, 5.22, 4.54], [8.1, 8.03, 3.73], [9.94, 1.47, 2.11], [0.02, 6.78, 1.41], [6.73, 7.88, 6.64], [8.4, 7.41, 9.67], [8.03, 2.68, 9.97]]}}, "density": {"method": "The volume that VASP's r²SCAN+rVV10 gave after the learned potential's quench.", "known_error": "It was 4% from the measured density (root mean square) in 45 oxide glasses and dense films.", "g_per_cm3": 7.28}, "thermal_conductivity": {"method": "Calculated by the harmonic theory of Allen and Feldman, in r²SCAN+rVV10 without spin, by our plane-wave PAW DFT code. That relaxed the cell's atoms again at its volume, to 0.003 eV/Å, and found its force constants by perturbation theory, at 500 eV and Γ. They were interpolated to 4×4×4 wavevectors, with the long-ranged forces of the Born charges. A mode's diffusivity sums its couplings to the others by the heat flux, and we gave that sum's delta function a Gaussian's standard deviation of 1.1 meV, which is four spacings of the lower half of the modes. The modes have Bose–Einstein statistics, and the structure is frozen at every temperature. Anharmonicity, the long free paths of sound waves, any electrons' heat and a film's interfaces are left out.", "known_error": "It usually reads low, and it failed its check on films. For about 55 bulk oxide glasses at room temperature, it gave a median 0.8 of the measured value, and 0.65 to 1.1 for eight in ten. About a quarter of those were measured as diffusivities, which we multiplied by our own heat capacities. For 19 oxide and nitride films the median was 0.8 too, but that range was 0.5 to 1.6, and it predicted the changes between one laboratory's films no better than assuming none. In–Zn and In–Ga–Zn oxides read 0.45 to 0.75, and no oxide of Hf or Zr could be checked. Other temperatures are nearly unchecked, and the cold values can be much lower still, as Si₃N₄'s was at 100 K.", "at_300_k_w_per_m_k": 0.85, "along_x_y_and_z_at_300_k_w_per_m_k": [0.87, 0.772, 0.907], "by_temperature_w_per_m_k": {"100 K": 0.414, "150 K": 0.576, "200 K": 0.698, "250 K": 0.786, "300 K": 0.85, "400 K": 0.93, "500 K": 0.976, "600 K": 1.0}}, "dielectric_response": {"method": "Perturbation theory in r²SCAN+rVV10 by our DFT code, on a shifted 2×2×2 mesh, with the ions' part from the harmonic modes at Γ. One soft mode can dominate that part in a cell.", "known_error": "These weren't themselves checked against measurements. In 356 oxide cells both constants were a median 2% above those of a method in VASP, whose static constant erred by about 25% against measured oxides. That one was 1.6 to 1.8 times too high for five of nine films with much La or Zr, and only 0.4 to 0.6 of the four highest measured constants, those of Nb₂O₅, SrTa₂O₆, LaLuO₃ and a bismuth borate.", "electronic_dielectric_constant": 4.51, "static_dielectric_constant": 20.3, "mean_born_charges_e": {"Hf": 5.14, "O": -2.52, "Ta": 6.03, "Zr": 5.09}}, "run_times": ["r²SCAN+rVV10 relaxation, perturbation theory with a field and Allen–Feldman sums in our DFT code (103 atoms): 711 s on 16 vCPUs (AMD EPYC)."]}